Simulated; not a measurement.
{"series": "N in place of the Si on the dangling bonds in a stack of HfO₂/SiO₂ on Si₀.₇₅Ge₀.₂₅(001)", "what_changes": "the site", "about": "These values are gathered from the members' own records, and the series may have further members that aren't given here. A pair of members is compared in the methods that have both. The methods disagree on it if two put it in opposite orders, each by more than any stated margin, and it's otherwise too close to tell if one is within that margin. Signs are counted likewise. A percentage is null where the mean size is within the margin. Agreement between methods doesn't show that they're right.", "quantities": [{"quantity": "the energy that passivation takes up, in eV, with atoms exchanged with their elements and the Fermi level at mid-gap in Si₀.₇₅Ge₀.₂₅", "methods_and_checks": ["Plane-wave PAW DFT, with waves that fade out about a cutoff of 510 eV and end at 561, the one k-point (¼, ¼, ¼) and 0.01 eV of Gaussian smearing. The meta-GGA r²SCAN and the screened hybrid HSE06 each relaxed all the atoms, at a fixed lattice. The learned potential PET-MAD proposed the forms. Each defect is in its lowest held charge, and a group such as OH is whole unless a note says otherwise. A layer's band edges are calculated apart, in the same functional on a k-mesh, and lined up by the potential at its inner atoms. They are the bulk material's, and lack a thin layer's confinement, though a monolayer's are those of the lone sheet. A crystal's have r²SCAN's shift from spin–orbit coupling, which nothing else has, and a glass's lie in the tails of its bands. Against 10 measured activation energies of H₂'s reaction with dangling bonds and of the H's loss, with zero-point terms, HSE06 was 0.35 eV off on average (16% of their size). That missed our marks, but beat predicting no change between like cases. The others' mean misses were: HISS 0.36 eV (17%), r²SCAN 0.39 eV (18%). At the Si and Ge of a channel, its barriers counted from H₂ in the gas were on average 0.33 eV too low (21%), and its energies to free an H atom 0.48 eV too high (18%). Some of the measured barriers count from H₂ dissolved in the oxide, which could move that first error by 0.1 eV (6%) either way. Those are all in Si, SiGe, SiC or SiO₂, and no other material's, passivant's or step's energy was checked. r²SCAN's anharmonic X–H stretches were on average 2.6% from 12 measured ones, some of them on free surfaces. That failed our check, as it did no better between like cases than predicting no change. Against 10 measured levels of dangling bonds at Si and SiC under SiO₂, HSE06 was 0.58 eV off on average (28% of the gap). That failed our check, as it did no better between like cases than predicting no change. On Si its +1/0 levels were on average 0.31 eV too low (28%), and its 0/−1 levels 0.13 eV too high (12%). On SiC those of a C adatom over a second-layer C, which may not be the measured centre, were 2.01 eV too high (62%). Against 46 measured levels of main-group defects in bulk crystals, placed in the middle of such stacks' channels, HSE06 gave a value for 43, and was 0.13 eV off on average (7% of the gap). That missed our marks, but beat predicting no change between like cases. Against 24 measured levels of transition metals placed likewise, HSE06 was 0.18 eV off on average (13% of the gap). That passed our check. Against 9 measured levels in insulators, which are less surely assigned, HSE06 gave a value for 7, and was 0.54 eV off on average (8% of the insulator's calculated gap), mostly too low. That missed our marks, but beat predicting no change between like cases. Against 36 measured valence offsets at insulators, HSE06 was 0.73 eV off on average (36% of their size), mostly too low. That missed our marks, but beat predicting no change between like cases. HSE06's isotropic hyperfine couplings were a median of 22% from 9 measured ones. That missed our marks, but beat predicting no change between like cases. For HfO₂/SiO₂ on Si₀.₇₅Ge₀.₂₅(001), the HSE06 barrier for holes from amorphous HfO₂ into amorphous SiO₂, as a mean over its interfaces, is 0.54 eV (53%) under the median of 2 laboratories' measurements. "], "members": [{"member": "a dangling bond on Si, backed by two Ge and one Si, at H116, 0.6 Å into the Si₀.₇₅Ge₀.₂₅ from interface 4, the lower (001) face of Si₀.₇₅Ge₀.₂₅ under SiO₂", "HSE06": -0.48, "HISS": -0.36, "r²SCAN": -0.48}, {"member": "a dangling bond on Si, backed by two Si and one Ge, at H104, 0.5 Å into the Si₀.₇₅Ge₀.₂₅ from interface 1, the upper (001) face of Si₀.₇₅Ge₀.₂₅ under SiO₂", "HSE06": -0.09, "HISS": 0.01, "r²SCAN": -0.19}], "agreement": {"margin": 0.05, "all methods": {"on_each_member's_sign": {"agree": 1, "disagree": 0, "too_close_to_tell": 1}, "on_each_pair's_order": {"agree": 1, "disagree": 0}}, "HISS against HSE06": {"on_each_member's_sign": {"agree": 1, "disagree": 0, "too_close_to_tell": 1}, "on_each_pair's_order": {"agree": 1, "disagree": 0}, "mean_difference": 0.11, "mean_absolute_difference_as_percent_of_the_mean_size": 38.6, "mean_absolute_difference_in_changes_between_members_as_percent_of_their_mean_size": 5.1}, "r²SCAN against HSE06": {"on_each_member's_sign": {"agree": 2, "disagree": 0}, "on_each_pair's_order": {"agree": 1, "disagree": 0}, "mean_difference": -0.05, "mean_absolute_difference_as_percent_of_the_mean_size": 17.5, "mean_absolute_difference_in_changes_between_members_as_percent_of_their_mean_size": 25.6}}}]}